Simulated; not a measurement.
{"material": "ZrO2 with La on 12.5% of the cation sites and compensating vacancies on 3.12% of the O sites, as a (001) film at -2% biaxial strain", "wanted": "its permittivity, stiffness and piezoelectric constants", "series": ["ZrO2 with 2n La on cation sites and n anion vacancies, in a cell of 32 formula units, as a (001) film at -2% strain: the number n changes", "Fluorite oxides with 4 La on cation sites and 2 anion vacancies, in a cell of 32 formula units, as a (001) film at -2% strain: the host changes", "ZrO2 with 4 X on cation sites and 2 anion vacancies, in a cell of 32 formula units, as a (001) film at -2% strain: the element X changes", "ZrO2 with 4 La on cation sites and 2 anion vacancies, in a cell of 32 formula units, as a (001) film: the strain changes"], "method": "Plane-wave PAW DFT in our DFT code, at 0 K, in a neutral periodic cell of 32 formula units, Zr28La4O62, with a smooth cutoff centred at 570 eV (510 in HSE06). Structures were searched with the learned potential PET-MAD, and relaxed on the forces of r²SCAN+rVV10. The cations are in one fixed quasi-random arrangement. Vacancies and guest anions are on the lowest sites that a search of each stress-free phase found. The search for the tetragonal phase leans against forms in which Hf and Zr lose their eighth bond, so such a form can lie lower. The film is a bulk cell with no surfaces, whose plane is held at this strain from the same composition's stress-free polar phase (positive is tensile). It can stretch and shear out of that plane. The other phases are clamped to that plane, each in the lowest of the orientations that fit it best. One that wasn't found may last in an orientation that fits less well. Values in r²SCAN, PBEsol and LDA are each relaxed again in that functional, on its own lattice. Gaps are between the last filled and the first empty level on four k-points that include Γ, after a search for lower electronic states, and HSE06's are on the r²SCAN+rVV10 structures. Optical permittivities and Born charges are by perturbation theory, on k-points that our DFT code refines. The ions' harmonic response, the stiffness and the Berry phases are by finite differences on the k-point (¼, ¼, ¼).", "definitions": "Permittivities are relative and at fixed strain, stiffnesses are at fixed field, and piezoelectric constants are the proper ones. All are those of one domain, with no part from moving walls, hopping defects or a change of phase. Axes 1, 2 and 3 are x, y and z, which lie along or near each cell's a, b and c. In the polar phase a is the long axis, and c points along the polarisation as counted from the fluorite structure. The tetragonal phase has a cell like the fluorite's, and its fourfold axis is that of its largest shift, which is usually a. d33f is along the normal of the film, with the plane across it clamped. A mean is a third of the trace. Stiffnesses are the slopes of the stress in the strained state, and C13 is that of σ3. The effective polar frequency is that at which one vibration with all the Born charges' strength would give the ions' part of the permittivity. The shifts are means along axis 3, for a field or a strain along it, and linearity is tested only there. Coordinations are Hoppe's effective ones.", "known_errors": ["Mean errors of r²SCAN+rVV10 against measurements at room temperature, with marks that were set beforehand: monoclinic and polar fluorites' static permittivity, 17% on 4 values (mark 25%); bulk yttria-stabilised zirconia's static permittivity, 21% on 4 values (mark 20%) and 44% on 1 change with doping, which misses; doped tetragonal and cubic films' static permittivity, 41% on 6 values (mark 25%), which misses; yttria-stabilised zirconia's optical permittivity, 9% on 1 value (mark 10%).", "For HfO2 and its alloys alone, the sizes were off by these amounts: static permittivity −31 to +145% (8 values).", "For ZrO2 and its alloys alone, the sizes were off by these amounts: static permittivity −11 to +27% (6 values); optical permittivity +9% (1 value).", "Laboratories differ by up to about half on these permittivities. Stiffnesses, piezoelectric constants, strained films and uncompensated vacancies weren't checked against measurements.", "Against denser k-meshes, in one or two doped cells, the semilocal permittivities, stiffnesses and e33 moved by 0.2% at most, and the shears' e by under 2%, but the one k-point splits tetragonal HfO2's two equal principal values by up to 6%.", "In 16 polar cells VASP, along our DFT code's patterns of shifts, differed on average by 2.9% in the ions' part of ε33, 3.7% in e33 and 0.6% in C33.", "In 3 doped hafnias, the standard deviation between two or three quasi-random arrangements was 0 to 2% in the monoclinic phase's mean static permittivity, 1 to 5% in the polar one's, 18 to 39% in the tetragonal one's and 7 to 43% in e33.", "In 5 doped zirconias, the standard deviation between two or three quasi-random arrangements was 0 to 1% in the monoclinic phase's mean static permittivity, 1 to 10% in the polar one's, 2 to 7% in the tetragonal one's and 3 to 32% in e33."], "doubts": ["Some of these results are doubtful; see the notes after them."], "phases": {"polar orthorhombic (Pca2₁)": {"not_found": "It relaxed to a structure nearer to the tetragonal phase. It ended 0.30 Å rms from the pure tetragonal phase, with 3 atoms over 0.7 Å from its sites, and 22% of the way to the polar phase."}, "tetragonal (P4₂/nmc)": {"orientation": "It has its fourfold axis along the film's normal.", "mean_static_permittivity": {"r²SCAN+rVV10": 36.1, "r²SCAN": 36.1, "PBEsol": 37.7, "LDA": 31.4}, "static_permittivity_normal_to_the_film": {"r²SCAN+rVV10": 23.3, "r²SCAN": 23.4, "PBEsol": 25.6, "LDA": 25.0}, "static_permittivity's_principal_values": {"r²SCAN+rVV10": [22.9, 35.4, 50.1], "r²SCAN": [23.0, 38.4, 46.9], "PBEsol": [24.9, 36.4, 51.7], "LDA": [24.4, 30.8, 38.9]}, "mean_optical_permittivity": {"r²SCAN+rVV10": 5.0, "r²SCAN": 4.96, "PBEsol": 5.46, "LDA": 5.47}, "gap_eV": {"r²SCAN+rVV10": 4.32, "r²SCAN": 4.35, "PBEsol": 3.82, "LDA": 3.82, "HSE06": 5.46}, "lattice_constants_A": {"r²SCAN+rVV10": [5.169, 5.037, 5.262], "r²SCAN": [5.19, 5.047, 5.294], "PBEsol": [5.152, 5.025, 5.237], "LDA": [5.099, 4.992, 5.181]}, "share_of_Hf_and_Zr_with_eight_bonds_of_those_that_vacancies_allow": {"r²SCAN+rVV10": 0.76, "r²SCAN": 0.52, "PBEsol": 0.76, "LDA": 0.81}, "what_explains_them_in_r²SCAN+rVV10": {"angles_deg": [90.2, 89.5, 90.0], "volume_per_cation_site_A3": 34.25, "density_g_per_cm3": 6.214, "by_element": {"La": {"coordination": 7.5, "bond_A": 2.423, "bader_charge_e": 2.14, "mean_born_charge_e": 4.26, "shift_against_O_pm_per_MV_per_cm": 0.75}, "Zr": {"coordination": 6.7, "bond_A": 2.149, "bader_charge_e": 2.69, "mean_born_charge_e": 5.41, "shift_against_O_pm_per_MV_per_cm": 0.72}, "O": {"coordination": 3.4, "bond_A": 2.164, "bader_charge_e": -1.35, "mean_born_charge_e": -2.72}}, "mean_stress_in_the_plane_GPa": -4.9, "anions'_mean_tetragonal_shift_along_a_b_c_A": [0.04, 0.03, 0.17], "vacancies'_and_guest_anions'_sites": [{"what": "anion vacancy", "bonded_sites": ["Zr", "Zr", "Zr", "Zr"], "nearest_dopant_A": 4.1, "nearest_vacancy_A": 6.0}, {"what": "anion vacancy", "bonded_sites": ["Zr", "Zr", "Zr", "Zr"], "nearest_dopant_A": 4.1, "nearest_vacancy_A": 6.0}], "effective_polar_frequency_per_cm": 239, "ions'_part_of_the_permittivity_33": {"linear": 18.4, "between fields of ±1 MV/cm": 18.5}}}, "monoclinic (P2₁/c)": {"orientation": "It has its long axis (when stress-free) along the film's normal and its twofold axis in the film's plane.", "mean_static_permittivity": {"r²SCAN+rVV10": 23.2, "r²SCAN": 22.5, "PBEsol": 23.0, "LDA": 23.5}, "static_permittivity_normal_to_the_film": {"r²SCAN+rVV10": 19.6, "r²SCAN": 19.1, "PBEsol": 19.9, "LDA": 19.7}, "static_permittivity's_principal_values": {"r²SCAN+rVV10": [18.9, 21.7, 29.0], "r²SCAN": [19.0, 21.6, 26.9], "PBEsol": [19.5, 22.0, 27.6], "LDA": [18.5, 20.9, 31.0]}, "mean_optical_permittivity": {"r²SCAN+rVV10": 4.81, "r²SCAN": 4.77, "PBEsol": 5.22, "LDA": 5.23}, "gap_eV": {"r²SCAN+rVV10": 4.09, "r²SCAN": 4.15, "PBEsol": 3.61, "LDA": 3.54, "HSE06": 5.19}, "lattice_constants_A": {"r²SCAN+rVV10": [5.169, 5.037, 5.461], "r²SCAN": [5.19, 5.047, 5.488], "PBEsol": [5.152, 5.025, 5.46], "LDA": [5.099, 4.992, 5.406]}, "what_explains_them_in_r²SCAN+rVV10": {"angles_deg": [96.7, 90.1, 90.0], "volume_per_cation_site_A3": 35.31, "density_g_per_cm3": 6.029, "by_element": {"La": {"coordination": 6.5, "bond_A": 2.384, "bader_charge_e": 2.14, "mean_born_charge_e": 4.32, "shift_against_O_pm_per_MV_per_cm": 0.88}, "Zr": {"coordination": 6.3, "bond_A": 2.118, "bader_charge_e": 2.67, "mean_born_charge_e": 5.27, "shift_against_O_pm_per_MV_per_cm": 0.59}, "O": {"coordination": 3.2, "bond_A": 2.131, "bader_charge_e": -1.34, "mean_born_charge_e": -2.66}}, "mean_stress_in_the_plane_GPa": -8.9, "vacancies'_and_guest_anions'_sites": [{"what": "anion vacancy", "bonded_sites": ["La", "Zr", "Zr"], "nearest_dopant_A": 2.1, "nearest_vacancy_A": 5.5}, {"what": "anion vacancy", "bonded_sites": ["Zr", "Zr", "Zr"], "nearest_dopant_A": 3.5, "nearest_vacancy_A": 5.5}], "effective_polar_frequency_per_cm": 306, "ions'_part_of_the_permittivity_33": {"linear": 14.9, "between fields of ±1 MV/cm": 14.9}}}}, "changes": {"from": "ZrO2 with La on 12.5% of the cation sites and compensating vacancies on 3.12% of the O sites, as a (001) film at 0% biaxial strain", "the monoclinic phase's static permittivity normal to the film, with its long axis (when stress-free) along the film's normal and its twofold axis in the film's plane": {"r²SCAN+rVV10": 1.5, "r²SCAN": 0.5, "PBEsol": 1.2, "LDA": 2.0, "methods_agree_on_the_sign": "yes"}}, "r²SCAN+rVV10_structure_of_the_tetragonal_phase": {"cell_A": [[10.338, 0.0, 0.0], [0.0, 10.075, 0.0], [0.094, -0.033, 10.524]], "fractional_positions": {"La": "0.9987 0.0093 0.0163; 0.5132 0.2481 0.2490; 0.5078 0.5086 0.4977; 0.7530 0.7442 0.4973", "Zr": "0.9988 0.4977 0.0002; 0.2615 0.2474 0.0007; 0.2512 0.7538 0.0054; 0.5130 0.9977 0.9988; 0.4840 0.4994 0.9925; 0.7342 0.2711 0.9847; 0.7602 0.7515 0.9946; 0.0209 0.2565 0.2472; 0.0135 0.7533 0.2653; 0.2493 0.9974 0.2660; 0.2553 0.5037 0.2523; 0.4862 0.7644 0.2586; 0.7487 0.9797 0.2476; 0.7704 0.4805 0.2499; 0.0129 0.9925 0.5134; 0.0056 0.4905 0.5005; 0.2579 0.2500 0.4973; 0.2518 0.7482 0.5135; 0.5075 0.9990 0.5100; 0.7491 0.2530 0.5125; 0.0102 0.2521 0.7506; 0.0050 0.7497 0.7588; 0.2504 0.0035 0.7559; 0.2551 0.4991 0.7475; 0.5004 0.2478 0.7477; 0.4996 0.7561 0.7627; 0.7550 0.9995 0.7487; 0.7637 0.4952 0.7475", "O": "0.1613 0.1323 0.1510; 0.1169 0.3660 0.0965; 0.1143 0.6123 0.1583; 0.1346 0.8625 0.1310; 0.4039 0.1407 0.0845; 0.3637 0.3926 0.1287; 0.3868 0.6432 0.1117; 0.3807 0.9004 0.1537; 0.6293 0.4043 0.1055; 0.6233 0.8571 0.1144; 0.6711 0.1138 0.1176; 0.8731 0.3409 0.1343; 0.8452 0.5949 0.0943; 0.8700 0.8437 0.1469; 0.1136 0.1331 0.4003; 0.1325 0.3865 0.3538; 0.1208 0.6344 0.4131; 0.1322 0.8772 0.3731; 0.3709 0.1142 0.3673; 0.3688 0.3730 0.3863; 0.3614 0.6342 0.3580; 0.3789 0.8697 0.4092; 0.6573 0.1137 0.3959; 0.6560 0.3754 0.3753; 0.6265 0.6224 0.3010; 0.6136 0.8788 0.3632; 0.9090 0.0950 0.2231; 0.8948 0.3468 0.3916; 0.8900 0.6062 0.3497; 0.8864 0.8930 0.3889; 0.1293 0.1199 0.6475; 0.1271 0.3681 0.6017; 0.1291 0.6224 0.6584; 0.1287 0.8706 0.6177; 0.3852 0.1357 0.6042; 0.3722 0.3768 0.6432; 0.3746 0.6418 0.6233; 0.3794 0.8874 0.6574; 0.6301 0.1243 0.6431; 0.6355 0.3688 0.6247; 0.6298 0.6264 0.6750; 0.6189 0.8785 0.6206; 0.8800 0.1195 0.5893; 0.8801 0.3667 0.6429; 0.8882 0.6095 0.6133; 0.8848 0.8760 0.6498; 0.1320 0.1444 0.8889; 0.1159 0.3936 0.8475; 0.1134 0.6392 0.9146; 0.1372 0.8769 0.8629; 0.3789 0.1180 0.8500; 0.3751 0.3694 0.8844; 0.3657 0.6208 0.8635; 0.3856 0.8674 0.9085; 0.6183 0.1382 0.8856; 0.6211 0.3880 0.8619; 0.6070 0.6433 0.9317; 0.6312 0.8853 0.8610; 0.8683 0.1368 0.8517; 0.8721 0.3822 0.8895; 0.8702 0.6303 0.8545; 0.8730 0.8750 0.8884"}}, "notes_on_the_results": {"doubts": ["In r²SCAN+rVV10, r²SCAN and PBEsol the tetragonal cell has distorted with the cell's own period, and only 52 to 76% of the Hf and Zr that could have eight bonds keep them. That can halve its permittivity."]}, "run_times": ["one phase's search with PET-MAD, and its r²SCAN+rVV10 relaxations in our DFT code, 3 runs (94 atoms): 1,568 to 2,652 s each on 4 vCPUs (AMD EPYC).", "one phase's search with PET-MAD, and its r²SCAN+rVV10 relaxations in our DFT code, 3 runs (94 atoms): 2,067 to 3,529 s each on 8 vCPUs (AMD EPYC).", "one phase's r²SCAN+rVV10 relaxations in our DFT code as a clamped film, with starts and steps from PET-MAD, 3 runs (94 atoms): 262 to 597 s each on 8 vCPUs (AMD EPYC, Intel Xeon).", "r²SCAN+rVV10 relaxations and responses to fields and strains, for 2 phases, in our DFT code (94 atoms): 6,361 s on 16 vCPUs (Intel Xeon).", "the phases relaxed again in r²SCAN, in our DFT code, with steps from PET-MAD (94 atoms): 244 s on 8 vCPUs (AMD EPYC).", "r²SCAN relaxations and responses to fields and strains, for 2 phases, in our DFT code (94 atoms): 842 s on 16 vCPUs (AMD EPYC).", "the phases relaxed again in PBEsol, in our DFT code, with steps from PET-MAD (94 atoms): 131 s on 8 vCPUs (AMD EPYC).", "PBEsol relaxations and responses to fields and strains, for 2 phases, in our DFT code (94 atoms): 618 s on 16 vCPUs (Intel Xeon 6975P-C).", "the phases relaxed again in LDA, in our DFT code, with steps from PET-MAD (94 atoms): 241 s on 8 vCPUs (Intel Xeon).", "LDA relaxations and responses to fields and strains, for 2 phases, in our DFT code (94 atoms): 570 s on 16 vCPUs (AMD EPYC).", "HSE06 single points in our DFT code, with a search for lower electronic states (94 atoms): 20 s on one H100."]}